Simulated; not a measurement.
{"material": "amorphous SiO₂/largely crystalline HfO₂ with an oxide layer of 75% Mg and 25% Sr", "family": "dipole layers between amorphous silica and largely crystalline hafnia", "design": {"dopant": "Sr", "codopant": "Mg", "share": 75}, "added_cations_1e14_per_cm2": {"Mg": 5.44, "Sr": 1.81}, "method": "Learned potentials made this structure. NEP89 quenched the two films, and PET-MAD relaxed them, and then, with every mass set to 25 u, melted the middle of the stack at 5000 K, held it at 3200 K for 4.5 ps, cooled it to 1400 K in 9 ps and then to 100 K, and relaxed it. r²SCAN at 500 eV (PAW, Γ point, dipole correction) then relaxed it for up to 12 steps, towards 0.12 eV/Å. Atoms tagged 0 stayed where the potentials put them, and those tagged 2 moved as one body. The undoped stacks' and crystalline oxides' values were calculated beforehand in the DFT code, with the same PAW files. A threshold shift is the vacuum step of a blank, which is the same stack with a layer of HfO₂, less this stack's.", "check_against_measurements": "This method missed its check: for six elements, differences between mean shifts were 0.32 V off, where 0.25 was allowed and predicting no change gives 0.44. That supports a large change's direction, and not its size. The other quantities are unchecked. Measured with Sr alone, in other stacks: the most negative of five caps of unknown dose (Kirsch et al., Applied Physics Letters, 2008), whose shifts were 0.25 to 0.6 V in size (Sivasubramani et al., VLSI Symposium 2007).", "limits": "There is no silicon channel, gate metal or fixed charge, and the layer was put at the interface by hand. The potentials have no explicit long-range electrostatics. PET-MAD's energies favour large dipoles more than r²SCAN's do, so it probably exaggerates differences between layers. The slab's free faces can set its gap. The melt's height is fixed by an assumed volume for each oxide, which the added thickness mostly repeats.", "note": "This is one small glass. Its step scatters from glass to glass by 0.6 to 1.2 V, depending on the layer, so only the mean of many is a prediction. A state's shares are as the DFT code divides it among the atoms, and another division would give other shares.", "zero_of_the_shifts": "The blank only adds HfO₂ to HfO₂, which should shift nothing, yet its vacuum step lies 0.26 ± 0.05 V from that of the stack with no layer, for an unknown cause. So the zero of these shifts is unsure by about that much, and those from the blank were mostly more negative than the measured ones.", "threshold_shift_of_all_cells_V": {"mean": -0.595, "standard_error": 0.08, "cells": 128, "mean_from_the_stack_with_no_layer": -0.33}, "r2SCAN": {"vacuum_step_hafnia_less_silica_eV": -0.041, "slab_gap_eV": 3.894, "highest_filled_state_shares": {"O": 0.94, "Si": 0.03, "Hf": 0.0, "Sr": 0.0, "Mg": 0.02}, "lowest_empty_state_shares": {"O": 0.68, "Si": 0.22, "Hf": 0.01, "Sr": 0.05, "Mg": 0.04}, "threshold_shift_V": -2.344, "largest_force_left_eV_per_angstrom": 1.145, "dopants": {"Mg": {"effective_coordination_number": 3.81, "oxygen_bond_angstrom": 1.981, "share_of_its_oxygens_on_Si": 0.53, "share_of_its_oxygens_on_Hf": 0.58}, "Sr": {"effective_coordination_number": 5.06, "oxygen_bond_angstrom": 2.514, "share_of_its_oxygens_on_Si": 0.88, "share_of_its_oxygens_on_Hf": 0.12}}, "Si_O_Si_bridges": 40, "oxygens_on_one_Si": 15, "O_O_bonds": 0}, "structure_from_the_learned_potentials": {"cell_angstrom": [10.5, 10.5, 28.0], "elements": "O Si Si Si O O O Si O O O Si Si O Si O Si Si Si O Si O O Si O O O Si Si O O O O O Si O O Si O O Si O O O O Si O O Si O O O O Si O Si O O O Si Si O O Si O O O O O O O O Hf O O Hf O O O O Hf O O Hf Hf O Hf O O O Hf O Hf O O O O O Hf O Hf O O O Hf O O Hf O O Hf Hf O O Hf O O O O Hf Hf O O O O Hf O Hf O O Hf O O O Hf O O O Hf O Hf O O Hf O Sr Mg O Mg O O O Sr O Mg O Mg Mg Mg O", "tags": "1110001111100100011011100101100111000101100000110010101100000111001000012121221112122112221111122121211122121111212222112211112222121122222211211111111111111111", "positions_angstrom": [[3.591, 0.585, 11.045], [4.168, 3.827, 12.522], [6.778, 6.952, 8.986], [1.159, 3.825, 5.798], [6.919, 7.622, 5.814], [6.469, 1.469, 6.035], [9.935, 4.314, 9.744], [8.302, 4.397, 10.077], [9.665, 2.703, 12.002], [7.149, 10.495, 17.454], [3.888, 8.482, 10.839], [8.874, 3.632, 6.123], [10.361, 4.846, 8.299], [5.584, 0.042, 12.783], [3.841, 4.795, 5.602], [1.033, 4.197, 7.385], [7.846, 0.888, 6.712], [7.412, 1.343, 9.761], [3.445, 9.746, 10.036], [4.77, 3.497, 5.203], [9.118, 4.038, 12.774], [0.119, 0.922, 10.313], [10.425, 0.364, 12.801], [8.081, 8.376, 6.698], [1.217, 0.791, 8.035], [9.283, 6.622, 14.613], [1.856, 8.238, 7.216], [1.903, 8.376, 14.395], [0.658, 10.382, 9.211], [8.982, 2.022, 6.417], [10.392, 9.069, 8.667], [5.099, 2.611, 12.061], [2.205, 9.696, 13.535], [4.416, 5.33, 12.208], [2.26, 1.358, 6.932], [3.602, 4.779, 7.201], [3.718, 9.927, 8.425], [0.163, 5.943, 14.228], [2.317, 4.683, 5.009], [7.682, 2.936, 9.714], [5.114, 1.035, 11.62], [7.567, 8.204, 8.257], [1.594, 2.268, 5.783], [10.159, 4.002, 5.172], [4.715, 6.122, 5.28], [6.066, 3.047, 6.086], [3.069, 3.276, 13.518], [6.08, 7.28, 10.353], [0.318, 7.854, 7.691], [0.245, 6.421, 8.465], [1.797, 9.659, 10.141], [8.157, 9.908, 6.156], [0.886, 5.066, 15.455], [4.162, 3.597, 8.143], [8.15, 4.745, 11.638], [3.491, 6.69, 16.054], [7.372, 3.883, 5.562], [3.384, 2.216, 7.744], [7.768, 0.681, 8.298], [3.17, 9.232, 7.049], [5.41, 7.195, 6.29], [3.984, 3.954, 9.664], [7.656, 5.608, 9.219], [9.658, 1.168, 11.636], [5.585, 6.609, 7.805], [2.811, 0.039, 6.156], [5.898, 0.967, 10.189], [9.612, 7.793, 6.57], [8.996, 4.578, 7.446], [4.389, 8.449, 6.358], [5.712, 3.369, 7.658], [4.723, 7.026, 17.07], [4.239, 0.024, 22.562], [10.044, 7.104, 17.346], [5.712, 0.025, 21.177], [3.35, 10.477, 18.835], [2.947, 8.782, 22.934], [8.232, 7.024, 20.983], [1.749, 3.628, 17.467], [7.083, 8.718, 19.306], [0.569, 1.776, 17.624], [8.235, 3.524, 20.984], [9.62, 8.857, 19.089], [4.239, 3.525, 22.565], [6.823, 5.278, 21.468], [1.884, 0.066, 17.511], [0.476, 5.279, 17.58], [5.706, 7.026, 21.175], [0.14, 1.774, 22.985], [0.14, 8.776, 22.987], [5.812, 1.721, 17.426], [7.285, 7.035, 17.315], [8.339, 3.558, 18.857], [7.073, 1.814, 19.26], [1.765, 5.422, 19.288], [2.986, 0.026, 20.976], [5.387, 8.774, 22.99], [4.412, 8.685, 18.986], [9.491, 3.524, 22.565], [6.567, 1.726, 15.56], [1.573, 5.279, 21.463], [1.827, 1.837, 19.313], [3.651, 5.24, 15.457], [1.207, 1.929, 15.562], [1.576, 1.777, 21.462], [0.455, 7.028, 21.172], [4.674, 10.448, 17.18], [6.826, 1.775, 21.47], [4.406, 1.744, 19.092], [9.628, 3.481, 17.142], [5.957, 8.819, 17.511], [8.536, 7.045, 18.913], [5.711, 3.526, 21.178], [4.324, 5.147, 18.841], [1.576, 8.777, 21.46], [0.46, 0.027, 21.171], [0.138, 5.276, 22.987], [5.385, 5.276, 22.991], [7.136, 5.335, 19.394], [3.274, 3.405, 18.842], [9.489, 7.026, 22.564], [8.237, 0.019, 20.984], [6.547, 8.773, 15.33], [9.895, 0.083, 17.212], [1.86, 8.64, 19.255], [8.507, 0.094, 18.882], [2.984, 3.527, 20.98], [9.494, 0.023, 22.564], [8.198, 5.278, 22.938], [8.2, 1.777, 22.939], [0.585, 8.912, 17.628], [2.944, 5.281, 22.934], [6.883, 3.663, 17.363], [9.589, 5.238, 19.037], [6.825, 8.776, 21.468], [2.98, 7.035, 20.978], [0.459, 3.528, 21.172], [2.948, 1.778, 22.933], [4.236, 7.027, 22.563], [5.388, 1.775, 22.99], [3.302, 6.931, 18.938], [9.604, 1.828, 19.082], [8.198, 8.775, 22.941], [2.568, 3.482, 15.514], [2.216, 6.87, 17.124], [3.862, 6.242, 9.874], [8.065, 7.555, 15.619], [10.468, 4.923, 12.98], [1.72, 0.05, 11.949], [8.237, 0.683, 11.023], [3.384, 7.864, 14.928], [1.247, 7.077, 13.693], [5.365, 7.857, 12.623], [8.322, 3.714, 14.073], [7.967, 3.127, 15.769], [0.88, 8.955, 15.528], [6.234, 0.089, 14.658], [0.743, 0.284, 14.663], [5.989, 5.438, 17.788], [4.038, 2.858, 16.817]]}, "structure_after_r2SCAN": {"cell_angstrom": [10.5, 10.5, 28.0], "elements": "O Si Si Si O O O Si O O O Si Si O Si O Si Si Si O Si O O Si O O O Si Si O O O O O Si O O Si O O Si O O O O Si O O Si O O O O Si O Si O O O Si Si O O Si O O O O O O O O Hf O O Hf O O O O Hf O O Hf Hf O Hf O O O Hf O Hf O O O O O Hf O Hf O O O Hf O O Hf O O Hf Hf O O Hf O O O O Hf Hf O O O O Hf O Hf O O Hf O O O Hf O O O Hf O Hf O O Hf O Sr Mg O Mg O O O Sr O Mg O Mg Mg Mg O", "tags": "1110001111100100011011100101100111000101100000110010101100000111001000012121221112122112221111122121211122121111212222112211112222121122222211211111111111111111", "positions_angstrom": [[3.58, 0.742, 10.892], [4.052, 3.87, 11.7], [6.768, 6.965, 8.964], [1.159, 3.825, 5.798], [6.919, 7.622, 5.814], [6.469, 1.469, 6.035], [9.9, 4.298, 9.718], [8.246, 4.406, 9.966], [9.52, 2.774, 12.013], [7.295, 10.539, 16.823], [3.893, 8.571, 10.825], [8.874, 3.632, 6.123], [10.361, 4.846, 8.299], [5.575, 0.068, 12.572], [3.841, 4.795, 5.602], [1.033, 4.197, 7.385], [7.846, 0.888, 6.712], [7.375, 1.36, 9.713], [3.402, 9.817, 10.042], [4.77, 3.497, 5.203], [9.194, 4.3, 12.552], [0.027, 1.04, 10.238], [10.357, 0.432, 12.708], [8.081, 8.376, 6.698], [1.217, 0.791, 8.035], [9.603, 7.069, 13.88], [1.856, 8.238, 7.216], [2.085, 8.514, 13.851], [0.606, 10.418, 9.222], [8.982, 2.022, 6.417], [10.392, 9.069, 8.667], [5.213, 2.679, 11.811], [2.31, 9.953, 13.213], [4.427, 5.4, 11.794], [2.26, 1.358, 6.932], [3.602, 4.779, 7.201], [3.718, 9.927, 8.425], [0.389, 6.193, 13.574], [2.317, 4.683, 5.009], [7.649, 2.946, 9.607], [5.122, 1.102, 11.462], [7.567, 8.204, 8.257], [1.594, 2.268, 5.783], [10.159, 4.002, 5.172], [4.715, 6.122, 5.28], [6.066, 3.047, 6.086], [2.878, 3.345, 12.7], [6.063, 7.313, 10.301], [0.318, 7.854, 7.691], [0.245, 6.421, 8.465], [1.758, 9.79, 10.172], [8.157, 9.908, 6.156], [1.005, 5.255, 14.82], [4.162, 3.597, 8.143], [8.047, 4.808, 11.492], [3.61, 6.739, 15.489], [7.372, 3.883, 5.562], [3.384, 2.216, 7.744], [7.768, 0.681, 8.298], [3.17, 9.232, 7.049], [5.41, 7.195, 6.29], [3.945, 3.934, 9.718], [7.62, 5.608, 9.101], [9.57, 1.253, 11.593], [5.585, 6.609, 7.805], [2.811, 0.039, 6.156], [5.857, 0.959, 10.011], [9.612, 7.793, 6.57], [8.996, 4.578, 7.446], [4.389, 8.449, 6.358], [5.712, 3.369, 7.658], [4.852, 7.053, 16.498], [4.378, 0.104, 21.97], [10.116, 7.185, 16.741], [5.851, 0.105, 20.585], [3.497, 10.542, 18.226], [3.086, 8.862, 22.342], [8.371, 7.103, 20.39], [1.906, 3.751, 16.81], [7.226, 8.797, 18.716], [0.71, 1.907, 17.046], [8.374, 3.604, 20.392], [9.755, 8.961, 18.486], [4.378, 3.604, 21.972], [6.962, 5.357, 20.876], [2.017, 0.143, 16.915], [0.607, 5.367, 16.964], [5.846, 7.106, 20.583], [0.279, 1.854, 22.393], [0.279, 8.856, 22.395], [5.938, 1.809, 16.849], [7.409, 7.067, 16.768], [8.487, 3.645, 18.302], [7.206, 1.861, 18.668], [1.902, 5.49, 18.692], [3.125, 0.105, 20.384], [5.526, 8.853, 22.398], [4.545, 8.752, 18.384], [9.63, 3.604, 21.973], [6.763, 1.824, 15.007], [1.712, 5.359, 20.871], [1.956, 1.958, 18.707], [3.752, 5.313, 14.83], [1.317, 2.04, 14.993], [1.716, 1.856, 20.869], [0.594, 7.108, 20.58], [4.829, 10.51, 16.56], [6.966, 1.854, 20.878], [4.527, 1.825, 18.479], [9.796, 3.562, 16.609], [6.104, 8.849, 16.94], [8.669, 7.11, 18.339], [5.85, 3.606, 20.586], [4.469, 5.205, 18.27], [1.715, 8.857, 20.868], [0.599, 0.106, 20.579], [0.277, 5.356, 22.395], [5.524, 5.356, 22.398], [7.282, 5.412, 18.814], [3.394, 3.492, 18.226], [9.628, 7.105, 21.972], [8.376, 0.098, 20.392], [6.69, 8.734, 14.818], [10.067, 0.177, 16.5], [2.009, 8.715, 18.667], [8.625, 0.17, 18.279], [3.123, 3.607, 20.388], [9.633, 0.102, 21.972], [8.337, 5.357, 22.346], [8.339, 1.857, 22.347], [0.73, 8.97, 17.078], [3.083, 5.361, 22.342], [7.013, 3.722, 16.844], [9.739, 5.322, 18.45], [6.964, 8.855, 20.876], [3.119, 7.114, 20.386], [0.598, 3.607, 20.58], [3.087, 1.858, 22.341], [4.375, 7.107, 21.971], [5.527, 1.854, 22.398], [3.446, 6.985, 18.364], [9.736, 1.872, 18.483], [8.337, 8.854, 22.348], [2.688, 3.558, 14.829], [2.346, 6.913, 16.562], [3.776, 6.436, 9.788], [8.293, 7.54, 15.107], [10.587, 5.15, 12.35], [1.732, 0.567, 11.837], [8.16, 0.727, 11.001], [3.552, 7.975, 14.416], [1.563, 7.229, 12.993], [5.48, 7.834, 12.558], [8.601, 4.395, 14.008], [8.136, 3.158, 15.314], [1.025, 8.853, 15.037], [6.376, 0.098, 14.333], [0.681, 0.26, 14.512], [6.128, 5.492, 17.208], [4.16, 2.911, 16.166]]}, "run_times": ["melt and quench of 2 cells with the learned potential PET-MAD, 64 runs (160 atoms): 2,382 to 5,599 s each on 4 vCPUs (AMD EPYC, Intel Xeon).", "r²SCAN relaxation, 128 runs (160 atoms): 110 to 929 s each on 16 vCPUs (AMD EPYC, Intel Xeon).", "HSE06 single point, 4 runs (160 atoms): 426 to 671 s each on 16 vCPUs (AMD EPYC)."]}